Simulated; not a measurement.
{"material": "amorphous SiO₂/largely crystalline HfO₂ with an oxide layer of 75% Ge and 25% Y", "family": "dipole layers between amorphous silica and largely crystalline hafnia", "design": {"dopant": "Ge", "codopant": "Y", "share": 25}, "added_cations_1e14_per_cm2": {"Ge": 5.44, "Y": 1.81}, "method": "Learned potentials made this structure. NEP89 quenched the two films, and PET-MAD relaxed them, and then, with every mass set to 25 u, melted the middle of the stack at 5000 K, held it at 3200 K for 4.5 ps, cooled it to 1400 K in 9 ps and then to 100 K, and relaxed it. r²SCAN at 500 eV (PAW, Γ point, dipole correction) then relaxed it for up to 12 steps, towards 0.12 eV/Å. Atoms tagged 0 stayed where the potentials put them, and those tagged 2 moved as one body. The undoped stacks' and crystalline oxides' values were calculated beforehand in the DFT code, with the same PAW files. A threshold shift is the vacuum step of a blank, which is the same stack with a layer of HfO₂, less this stack's.", "check_against_measurements": "This method missed its check: for six elements, differences between mean shifts were 0.32 V off, where 0.25 was allowed and predicting no change gives 0.44. That supports a large change's direction, and not its size. The other quantities are unchecked. No measured shift was compared for Ge. Measured with Y alone, in other stacks: −0.14 V for 0.1 nm of its oxide, and −0.22 V for 0.7 nm (Zheng et al., IEEE Transactions on Electron Devices, 2022).", "limits": "There is no silicon channel, gate metal or fixed charge, and the layer was put at the interface by hand. The potentials have no explicit long-range electrostatics. PET-MAD's energies favour large dipoles more than r²SCAN's do, so it probably exaggerates differences between layers. The slab's free faces can set its gap. The melt's height is fixed by an assumed volume for each oxide, which the added thickness mostly repeats.", "note": "This is one small glass. Its step scatters from glass to glass by 0.6 to 1.2 V, depending on the layer, so only the mean of many is a prediction. A state's shares are as the DFT code divides it among the atoms, and another division would give other shares.", "zero_of_the_shifts": "The blank only adds HfO₂ to HfO₂, which should shift nothing, yet its vacuum step lies 0.26 ± 0.05 V from that of the stack with no layer, for an unknown cause. So the zero of these shifts is unsure by about that much, and those from the blank were mostly more negative than the measured ones. This layer's mean shift is negative from the blank and positive from the stack with no layer, so the calculation doesn't show which way it moves a threshold.", "threshold_shift_of_all_cells_V": {"mean": -0.084, "standard_error": 0.071, "cells": 126, "mean_from_the_stack_with_no_layer": 0.177}, "r2SCAN": {"vacuum_step_hafnia_less_silica_eV": -2.34, "slab_gap_eV": 3.664, "highest_filled_state_shares": {"Si": 0.0, "O": 0.93, "Hf": 0.06, "Ge": 0.01, "Y": 0.0}, "lowest_empty_state_shares": {"Si": 0.0, "O": 0.41, "Hf": 0.58, "Ge": 0.01, "Y": 0.0}, "threshold_shift_V": 0.545, "largest_force_left_eV_per_angstrom": 0.754, "dopants": {"Ge": {"effective_coordination_number": 4.56, "oxygen_bond_angstrom": 1.804, "share_of_its_oxygens_on_Si": 0.08, "share_of_its_oxygens_on_Hf": 0.96}, "Y": {"effective_coordination_number": 5.0, "oxygen_bond_angstrom": 2.248, "share_of_its_oxygens_on_Si": 0.0, "share_of_its_oxygens_on_Hf": 1.0}}, "Si_O_Si_bridges": 47, "oxygens_on_one_Si": 3, "O_O_bonds": 0}, "structure_from_the_learned_potentials": {"cell_angstrom": [10.5, 10.5, 29.0], "elements": "Si O O Si O O Si O O O O O O O O O O O Si Si O Si O O O O Si Si O O Si O O Si Si O Si O Si Si O O O O Si Si O O O O O O O Si Si O O O Si Si Si O O Si O O O Si O O O Si O O O O Hf O O O O Hf O O O O Hf O O O O O O Hf O Hf O O Hf O O O O Hf Hf Hf Hf Hf O Hf Hf Hf Hf O Hf Hf Hf O Hf O O O O Hf O Hf O O O O O O O O O O Hf O O Hf O Hf O O Ge O O O Y Ge Ge Ge O O O O Ge O Y O O O O O O O Ge", "tags": "00100110100011011001000010011011101100100111100001101101110010010111010111121121111211222212122221221222112121112122112211122111221212221122211211111111111111111111111", "positions_angstrom": [[9.808, 4.388, 5.988], [6.827, 3.411, 7.782], [9.723, 6.573, 12.017], [0.954, 9.727, 6.435], [6.502, 7.398, 5.439], [4.744, 6.785, 9.992], [2.995, 4.506, 9.158], [2.878, 5.903, 8.344], [8.464, 7.518, 9.792], [0.759, 0.532, 5.449], [5.803, 4.938, 5.991], [9.678, 7.114, 7.443], [4.553, 6.266, 12.665], [4.342, 0.855, 11.457], [9.866, 4.404, 7.602], [2.971, 8.369, 9.052], [9.607, 1.214, 11.88], [4.779, 7.23, 7.276], [6.358, 0.833, 6.423], [8.695, 0.084, 11.114], [8.28, 4.0, 5.593], [10.03, 7.358, 5.88], [0.396, 3.266, 5.495], [7.738, 0.859, 7.322], [6.008, 4.256, 10.479], [0.888, 8.255, 5.754], [6.811, 3.658, 6.185], [9.616, 7.787, 10.919], [2.186, 9.874, 11.054], [4.859, 0.7, 7.139], [0.011, 3.993, 9.01], [3.793, 4.55, 15.461], [2.875, 1.111, 15.479], [3.263, 0.778, 7.574], [5.808, 3.353, 9.096], [3.192, 4.842, 10.751], [3.914, 7.117, 8.619], [10.159, 9.804, 7.457], [5.906, 1.242, 11.148], [6.037, 6.415, 6.634], [4.265, 3.652, 8.6], [0.083, 3.778, 12.158], [5.973, 1.826, 9.633], [1.61, 3.77, 8.876], [3.812, 6.273, 11.261], [0.844, 1.93, 6.3], [7.196, 6.24, 7.793], [6.655, 10.052, 5.442], [10.175, 5.834, 5.313], [10.288, 1.629, 15.538], [10.078, 5.19, 10.01], [2.39, 1.992, 6.863], [0.5, 8.076, 10.126], [2.854, 0.805, 10.751], [7.415, 8.677, 5.836], [9.178, 9.146, 11.679], [1.732, 1.86, 11.31], [3.12, 0.979, 9.167], [9.21, 0.554, 7.969], [8.287, 7.394, 8.211], [0.162, 2.346, 11.351], [6.299, 2.237, 5.578], [8.869, 8.301, 5.192], [2.046, 8.414, 10.398], [10.222, 1.77, 7.5], [8.131, 4.467, 11.761], [7.067, 0.118, 11.314], [6.639, 3.954, 11.994], [7.6, 8.695, 7.479], [8.991, 0.243, 9.528], [2.43, 9.941, 7.103], [9.636, 4.998, 11.58], [5.878, 7.746, 20.021], [7.878, 6.136, 18.779], [5.677, 1.171, 15.961], [6.304, 8.998, 23.797], [4.709, 6.197, 14.617], [8.519, 4.307, 17.251], [2.805, 9.0, 23.799], [6.375, 2.372, 12.203], [1.532, 6.44, 17.921], [5.019, 9.342, 19.174], [10.405, 5.842, 16.046], [4.55, 6.595, 21.794], [1.272, 3.84, 15.145], [5.864, 5.066, 20.232], [4.548, 2.597, 23.371], [9.802, 6.559, 23.755], [1.052, 9.319, 21.985], [2.802, 3.746, 23.808], [6.481, 2.729, 19.255], [6.299, 1.304, 23.741], [7.972, 2.492, 15.193], [2.802, 10.434, 22.265], [1.044, 1.349, 21.786], [6.304, 10.435, 22.268], [4.548, 1.344, 21.785], [9.718, 2.45, 19.674], [9.803, 10.439, 22.271], [9.804, 9.002, 23.803], [10.448, 5.1, 19.921], [4.553, 9.317, 21.979], [8.052, 1.348, 21.789], [4.554, 7.851, 23.375], [9.996, 9.454, 17.951], [8.039, 1.407, 19.502], [1.049, 2.597, 23.375], [4.355, 2.638, 16.1], [6.297, 3.746, 23.798], [4.138, 2.554, 19.934], [1.586, 7.147, 19.708], [9.875, 3.651, 15.711], [8.055, 7.851, 23.376], [10.074, 7.618, 19.226], [6.3, 5.186, 22.274], [2.801, 5.186, 22.281], [6.627, 4.636, 18.285], [5.121, 8.202, 15.107], [1.053, 7.853, 23.38], [9.8, 1.306, 23.746], [1.276, 9.255, 19.09], [3.428, 0.459, 19.915], [4.963, 5.857, 18.091], [9.802, 5.189, 22.282], [8.055, 6.597, 21.793], [1.874, 5.412, 16.143], [9.169, 10.097, 19.725], [1.292, 1.242, 17.929], [8.053, 4.071, 21.988], [8.056, 9.32, 21.983], [2.971, 5.567, 20.197], [2.802, 6.558, 23.752], [3.635, 9.829, 17.601], [2.798, 1.304, 23.736], [1.051, 4.072, 21.993], [6.305, 6.555, 23.746], [9.765, 5.869, 17.95], [6.214, 8.924, 17.682], [4.547, 4.068, 21.983], [8.05, 2.6, 23.375], [9.799, 3.748, 23.808], [7.01, 8.24, 16.054], [4.033, 2.593, 17.99], [1.048, 6.6, 21.798], [2.349, 0.015, 18.59], [6.122, 4.459, 13.514], [8.767, 4.668, 14.399], [2.596, 7.331, 11.462], [3.226, 9.119, 15.6], [7.188, 4.359, 15.026], [1.235, 0.996, 16.11], [0.61, 3.487, 19.386], [7.634, 9.907, 15.215], [0.612, 3.99, 17.683], [6.075, 3.832, 16.365], [10.069, 2.68, 9.865], [4.611, 6.386, 19.789], [6.668, 6.19, 15.419], [7.982, 7.986, 19.914], [8.824, 8.11, 17.124], [2.249, 3.001, 19.939], [8.288, 0.714, 17.549], [0.994, 9.714, 16.333], [2.819, 6.976, 15.2], [3.483, 7.943, 19.587], [6.388, 0.017, 20.119], [7.438, 0.994, 15.944]]}, "structure_after_r2SCAN": {"cell_angstrom": [10.5, 10.5, 29.0], "elements": "Si O O Si O O Si O O O O O O O O O O O Si Si O Si O O O O Si Si O O Si O O Si Si O Si O Si Si O O O O Si Si O O O O O O O Si Si O O O Si Si Si O O Si O O O Si O O O Si O O O O Hf O O O O Hf O O O O Hf O O O O O O Hf O Hf O O Hf O O O O Hf Hf Hf Hf Hf O Hf Hf Hf Hf O Hf Hf Hf O Hf O O O O Hf O Hf O O O O O O O O O O Hf O O Hf O Hf O O Ge O O O Y Ge Ge Ge O O O O Ge O Y O O O O O O O Ge", "tags": "00100110100011011001000010011011101100100111100001101101110010010111010111121121111211222212122221221222112121112122112211122111221212221122211211111111111111111111111", "positions_angstrom": [[9.808, 4.388, 5.988], [6.827, 3.411, 7.782], [9.769, 6.721, 11.883], [0.954, 9.727, 6.435], [6.502, 7.398, 5.439], [4.792, 6.753, 9.932], [2.992, 4.495, 9.127], [2.878, 5.903, 8.344], [8.494, 7.583, 9.766], [0.759, 0.532, 5.449], [5.803, 4.938, 5.991], [9.678, 7.114, 7.443], [4.837, 6.139, 12.476], [4.424, 0.832, 11.524], [9.866, 4.404, 7.602], [3.022, 8.391, 9.076], [9.713, 1.241, 11.872], [4.779, 7.23, 7.276], [6.358, 0.833, 6.423], [8.733, 0.174, 11.129], [8.28, 4.0, 5.593], [10.03, 7.358, 5.88], [0.396, 3.266, 5.495], [7.738, 0.859, 7.322], [6.103, 4.377, 10.325], [0.888, 8.255, 5.754], [6.811, 3.658, 6.185], [9.669, 7.908, 10.834], [2.399, 9.806, 11.193], [4.859, 0.7, 7.139], [0.067, 4.055, 9.025], [4.614, 4.736, 15.056], [3.748, 1.344, 14.513], [3.263, 0.778, 7.574], [5.811, 3.383, 9.052], [3.224, 4.792, 10.719], [3.914, 7.117, 8.619], [10.159, 9.804, 7.457], [5.934, 1.358, 11.188], [6.037, 6.415, 6.634], [4.265, 3.652, 8.6], [0.337, 3.727, 12.164], [5.97, 1.885, 9.666], [1.642, 3.741, 8.779], [3.911, 6.193, 11.206], [0.844, 1.93, 6.3], [7.196, 6.24, 7.793], [6.655, 10.052, 5.442], [10.175, 5.834, 5.313], [11.195, 1.911, 14.552], [10.365, 5.213, 10.129], [2.39, 1.992, 6.863], [0.582, 8.245, 10.12], [2.96, 0.756, 10.766], [7.415, 8.677, 5.836], [9.165, 9.212, 11.645], [1.826, 1.791, 11.276], [3.185, 0.91, 9.184], [9.21, 0.554, 7.969], [8.287, 7.394, 8.211], [0.282, 2.327, 11.298], [6.299, 2.237, 5.578], [8.869, 8.301, 5.192], [2.142, 8.401, 10.442], [10.222, 1.77, 7.5], [8.39, 4.222, 11.314], [7.132, 0.303, 11.432], [6.876, 4.053, 11.732], [7.6, 8.695, 7.479], [8.968, 0.289, 9.534], [2.43, 9.941, 7.103], [9.775, 5.052, 11.738], [6.758, 8.058, 19.083], [8.816, 6.399, 17.862], [6.617, 1.346, 14.979], [7.198, 9.297, 22.82], [5.595, 6.376, 14.293], [9.353, 4.608, 16.123], [3.7, 9.3, 22.822], [6.246, 2.6, 12.196], [2.27, 6.724, 17.029], [5.949, 9.634, 18.185], [11.294, 6.048, 15.041], [5.444, 6.895, 20.818], [2.274, 4.164, 14.09], [6.727, 5.423, 19.27], [5.442, 2.897, 22.394], [10.696, 6.858, 22.779], [1.946, 9.619, 21.009], [3.696, 4.045, 22.832], [7.286, 3.044, 18.401], [7.194, 1.604, 22.765], [8.832, 2.827, 14.244], [3.696, 10.734, 21.289], [1.938, 1.649, 20.809], [7.198, 10.735, 21.292], [5.442, 1.644, 20.808], [10.618, 2.753, 18.697], [10.697, 10.739, 21.295], [10.698, 9.302, 22.827], [11.319, 5.372, 18.936], [5.447, 9.617, 21.003], [8.946, 1.648, 20.813], [5.448, 8.151, 22.399], [10.951, 9.728, 17.026], [8.924, 1.733, 18.535], [1.944, 2.897, 22.399], [5.25, 2.755, 15.17], [7.191, 4.045, 22.822], [5.084, 2.724, 18.934], [2.456, 7.483, 18.78], [10.902, 3.932, 14.526], [8.949, 8.151, 22.4], [10.96, 7.953, 18.343], [7.194, 5.485, 21.298], [3.695, 5.486, 21.304], [7.467, 5.004, 17.4], [6.116, 8.431, 14.317], [1.947, 8.153, 22.404], [10.694, 1.606, 22.77], [2.208, 9.551, 18.107], [4.294, 0.676, 18.992], [5.825, 6.207, 17.124], [10.696, 5.488, 21.305], [8.95, 6.897, 20.817], [2.763, 5.626, 15.35], [10.056, 10.426, 18.76], [2.162, 1.463, 16.942], [8.947, 4.371, 21.012], [8.95, 9.62, 21.007], [3.841, 5.906, 19.231], [3.696, 6.858, 22.775], [4.582, 10.085, 16.602], [3.692, 1.604, 22.76], [1.945, 4.372, 21.017], [7.199, 6.855, 22.77], [10.643, 6.212, 16.944], [7.328, 9.214, 16.828], [5.442, 4.368, 21.007], [8.944, 2.899, 22.399], [10.694, 4.048, 22.831], [8.011, 8.525, 15.152], [4.909, 2.408, 17.035], [1.942, 6.9, 20.821], [3.302, 0.299, 17.579], [6.812, 4.797, 13.199], [9.497, 5.068, 13.498], [2.695, 7.262, 11.445], [4.181, 9.396, 14.563], [8.148, 4.586, 14.538], [2.109, 1.208, 15.127], [1.528, 3.782, 18.41], [8.678, 10.196, 14.332], [1.509, 4.235, 16.682], [6.918, 3.939, 15.709], [10.16, 2.704, 9.852], [5.462, 6.73, 18.833], [7.625, 6.393, 15.004], [8.862, 8.309, 18.932], [9.867, 8.29, 16.171], [3.199, 3.324, 18.92], [9.184, 1.099, 16.605], [1.878, 9.95, 15.362], [3.774, 7.286, 14.732], [4.371, 8.262, 18.59], [7.262, 0.339, 19.153], [8.374, 1.291, 14.991]]}, "run_times": ["melt and quench of 2 cells with the learned potential PET-MAD, 64 runs (167 atoms): 2,322 to 6,673 s each on 4 vCPUs (AMD EPYC, Intel Xeon).", "r²SCAN relaxation, 127 runs (167 atoms): 107 to 737 s each on 16 vCPUs (AMD EPYC, Intel Xeon).", "HSE06 single point, 4 runs (167 atoms): 471 to 529 s each on 16 vCPUs (AMD EPYC)."]}